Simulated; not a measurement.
{"formula": "Ca2MgPt3Si4", "space_group": "P-4m2", "property": "electric field gradients and quadrupole couplings", "method": {"name": "r²SCAN", "program": "dft", "known_error": "These runs use's own PAW data, which differ from the ground state's."}, "notes": ["The gradients are for atoms at rest. Vzz is the tensor's principal value of largest size. A coupling is the size of eQVzz/h, for the isotope's tabulated quadrupole moment Q (Stone, IAEA, INDC(NDS)-0833, 2021). A site's number counts its element's sites in the structure's order.", "Spin–orbit coupling is left out, which can move the gradients at and beside Pt. In our tests it moved some heavy elements' by next to nothing, and Bi's in Bi₂Se₃ by over half."], "caution": "Some of these results are doubtful; see the notes after them.", "structure": {"cell": {"a": 4.172, "c": 10.303}, "sites": [["Ca", "2g", 0, 0.5, 0.2557], ["Mg", "1a", 0, 0, 0], ["Pt", "1b", 0.5, 0.5, 0], ["Pt", "2g", 0, 0.5, 0.6199], ["Si", "1c", 0.5, 0.5, 0.5], ["Si", "1d", 0, 0, 0.5], ["Si", "2g", 0, 0.5, 0.8529]], "relaxed_in": "r²SCAN", "starting_structure": "a calculated one from the Alexandria database"}, "values": {"sites": {"Ca": {"Vzz_1e21_V_per_m2": 1.35, "asymmetry": 0.21, "isotope": "43Ca", "quadrupole_coupling_size_MHz": 1.33, "highest_NQR_line_MHz": 0.284}, "Mg": {"Vzz_1e21_V_per_m2": -0.16, "asymmetry": 0.0, "isotope": "25Mg", "quadrupole_coupling_size_MHz": 0.753, "highest_NQR_line_MHz": 0.226}, "Pt1": {"Vzz_1e21_V_per_m2": -4.88, "asymmetry": 0.0, "Vzz_axis": "along c"}, "Pt2": {"Vzz_1e21_V_per_m2": -3.83, "asymmetry": 0.14, "Vzz_axis": "along c (towards a neighbouring Si)"}, "Si1": {"Vzz_1e21_V_per_m2": -1.81, "asymmetry": 0.0}, "Si2": {"Vzz_1e21_V_per_m2": -2.1, "asymmetry": 0.0}, "Si3": {"Vzz_1e21_V_per_m2": -1.39, "asymmetry": 0.82}}}, "ground_state": {"method": "r²SCAN", "program": "dft", "energy_above_hull_meV_per_atom": 41, "magnetic_order": "none"}, "notes_on_the_results": {"notes": ["By Löwdin's projections in the DFT code, Pt1's d orbitals hold 9.07 electrons, and dxy + dx²−y² − (dxz + dyz)/2 − dz² is +0.05, with z along the axis of Vzz; Pt2's d orbitals hold 8.95 electrons, and dxy + dx²−y² − (dxz + dyz)/2 − dz² is −0.03, with z along the axis of Vzz. These counts move charge from anions to cations, so they compare only between sites with like neighbours, and to about 0.03 electron. A positive imbalance makes Vzz more positive, but uneven p orbitals, which aren't counted, often outweigh it.", "The gradient at Pt1 and Pt2 is what is left of large parts that cancel.", "At Ca, Mg, Si1, Si2 and Si3, a coarser mesh of k-points may change the gradient by up to a quarter, or by 0.04 × 10²¹ V/m² where it is small.", "We haven't compared a gradient at Pt1 and Pt2 with measurement, so the known error doesn't cover it.", "Where the asymmetry is near 1, Vzz's sign and axis say little."]}, "run_times": {"this_property": ["r²SCAN single point with electric field gradients (10 atoms, 2,250 k-points): 2.7 min on 4 vCPUs (Intel Xeon).", "r²SCAN single point with electric field gradients on a coarser k-mesh as a check (10 atoms, 1,024 k-points): 58 s on 4 vCPUs (Intel Xeon).", "r²SCAN single point (10 atoms, 486 k-points): 32 s on 4 vCPUs (AMD EPYC).", "Together these used 17 vCPU-minutes."]}}